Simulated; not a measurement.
{"fragment": "SiBr2I", "formula": "SiBr2I", "face": "HfSi(210)", "about": "Part of a network of reactions for the thermal atomic layer deposition of HfSi on itself. The slab was cut from the crystal at rev-vdW-DF2's lattice (a = 6.878, b = 3.778, c = 5.234 Å), and is 6.0 Å thick, with its lowest 42% of atoms held and Si outermost. In rev-vdW-DF2 it had the lowest surface energy of 39 endings of 9 low-index faces that aren't polar, each in its smallest cell, at chemical potentials midway between those of the film's equilibria with its two neighbouring solids. In rev-vdW-DF2's tests of this slab with Cl, CO and an adatom, a finer k-mesh than the energies' moved an energy of adsorption by up to 0.004 eV (0.2%), a wider cell (where the site was the same) by 0.009 eV (0.5%), and more held layers by 0.07 eV (4.1%), where the percentages are of those energies' mean size.", "method": "Plane-wave PAW DFT. rev-vdW-DF2 made the structures and vibrations, from starts that learned potentials proposed, and r²SCAN+rVV10, optB88-vdW and RPBE are single points on those structures. optB88-vdW is close kin to rev-vdW-DF2, so their agreement shows little, and RPBE has no dispersion, so it binds large fragments too weakly. A star marks what is adsorbed. Each fragment is alone in its cell on a clean face, where a film that grows is crowded and rough. Energies are electronic, with no zero-point energy unless they say so. The slab is Hf24Si24, with its lowest 20 atoms held, in a cell of 1.07 nm² by 22.5 Å, with a dipole correction. Its k-mesh is 2×2 shifted for structures and 3×3 for energies, which are extrapolated from a Gaussian smearing of 0.2 eV. Each energy had a search for lower electronic states. rev-vdW-DF2's also tested for a magnet, and the other methods have spin only where it found one. Free molecules and solids were relaxed in rev-vdW-DF2 too, in cells and meshes of their own, and each method has one cutoff for them and the slab. Atoms count as bonded within 1.22 times the sum of their covalent radii plus 0.1 Å, and hollows of different stacking aren't told apart. Wavenumbers are with the slab held still, so by the reduced mass the stretch of a bond to one of its atoms is too low, by up to about half where that atom is much the lighter.", "search": "The learned potential PET-MAD relaxed 112 starts, which were made by docking it at random sites. It then tried 64 changes to the lowest. Another learned potential relaxed 144 more starts. DFT relaxed 5 of the proposed structures.", "known_errors": ["Against 9 binding energies of H, O and small molecules on Ru, Rh and Ir, derived from measurements, the mean absolute error was 0.33 eV (29% of the mean size) in rev-vdW-DF2, 0.49 (43%) in r²SCAN+rVV10, 0.33 (29%) in optB88-vdW and 0.29 (25%) in RPBE. In rev-vdW-DF2, all of them were too strong. RPBE's error is mostly that of NH₃ and two alkanes, which it binds too weakly or not at all. In rev-vdW-DF2, 7 differences between them of over 0.2 eV (0.61 on average) were 25% off, and 100% had the right sign. So rev-vdW-DF2 missed our pass mark (0.2 eV and 25%, with differences under 50% off and 85% right in sign). Trends between faces are barely tested. No measured case had a halogen, a precursor or a large ligand, or was on Mo or a compound.", "A random 75 early fragments were searched again, about three times as hard and from another seed. In rev-vdW-DF2 that found a state over 0.1 eV lower (3% of a mean formation energy) in 6 of them, by at most 0.8 eV. The larger ones among them had had about 50 to 65 starts on PET-MAD, where later ones have 112."], "first_starts_that_became_something_else_on_PET-MAD": {"SiBrI* + Br*": 20, "SiBr2* + I*": 18, "SiBr* + Br* + I*": 17, "2 Br* + I* + Si*": 14, "others": 7}, "formation_energy_eV": {"reaction": "2 HBr(g) + SiH4(g) + HI(g) → SiBr2I* + 3.5 H2(g)", "rev-vdW-DF2": -4.6, "r²SCAN+rVV10": -4.61, "optB88-vdW": -4.7, "RPBE": -3.18, "range": "1.52 eV, 36% of their mean size (0.10 eV without RPBE)", "signs": "agree"}, "in_rev-vdW-DF2": {"bonded": "Br to 1 Hf; Si to 1 Hf; I to 1 Hf", "bonds_to_the_slab_Å": {"Br1–Hf(s)": [2.74], "Si2–Hf(s)": [2.63], "I4–Hf(s)": [2.99]}, "own_bonds_Å": {"Br1–Si2": 2.5, "Si2–Br3": 2.28, "Si2–I4": 2.75}, "bader_charge_e": -0.77, "bader_charges_e": {"Br1": -0.57, "Si2": 0.86, "Br3": -0.63, "I4": -0.43}, "work_function_eV": {"clean": 4.4, "with_it": 4.87}, "d_band_centre_of_the_bonded_atoms_when_clean_eV": 1.4, "largest_move_of_a_slab_atom_Å": 0.18, "wavenumbers_cm-1": "29 34 39 59 77 85 94 116 126 195 254 388", "poses_and_their_eV_above_it_on_the_structures_mesh": [["Br to 1 Hf; Si to 1 Hf; I to 1 Hf", 0.0], ["Si to 1 Hf; Br to 1 Hf; I to 1 Hf", 0.0], ["Br to 1 Hf (×2); Si to 1 Hf", 0.07], ["Br to 1 Hf (×2); Si to 1 Si; I to 1 Hf", 0.14]], "structure_Å": "Br1 0.00 0.00 2.39; Si2 2.28 -0.77 1.73; Br3 3.48 0.13 3.44; I4 1.90 -3.34 2.62; Hf(s) -0.24 0.66 -0.26; Hf(s) 2.76 -0.67 -0.86; Hf(s) 2.12 -3.96 -0.29"}, "run_times": ["a search for a fragment's poses with the learned potential PET-MAD (52 atoms): 271 s on 16 vCPUs (AMD EPYC).", "relaxations with a learned potential, and not DFT (52 atoms): 13 s on one shared H100.", "rev-vdW-DF2 relaxation of a slab, 6 runs (48 to 52 atoms): 52 to 191 s each on 16 vCPUs (AMD EPYC, Intel Xeon).", "rev-vdW-DF2 single point on a slab, with a search for lower electronic states, 3 runs (48 to 52 atoms): 25 to 248 s each on 16 vCPUs (AMD EPYC, Intel Xeon).", "r²SCAN+rVV10 single point on a slab, with a search for lower electronic states, 2 runs (48 to 52 atoms): 90 to 270 s each on 16 vCPUs (AMD EPYC).", "optB88-vdW single point on a slab, with a search for lower electronic states, 2 runs (48 to 52 atoms): 40 to 50 s each on 16 vCPUs (AMD EPYC, Intel Xeon).", "RPBE single point on a slab, with a search for lower electronic states, 2 runs (48 to 52 atoms): 24 to 38 s each on 16 vCPUs (AMD EPYC).", "rev-vdW-DF2 force constants of an adsorbate by finite differences in the DFT code (52 atoms): 259 s on 16 vCPUs (AMD EPYC)."]}